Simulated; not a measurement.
{"formula": "InSe", "space_group": "Pnnm", "property": "surface energy and band edges", "of": {"face": "(1 0 0)", "termination": "Se, with In at 1.70 Å and Se at 2.30 Å beneath it as cut"}, "method": {"name": "r²SCAN+rVV10 on a slab, with HSE06 for the band edges that are marked so", "program": "dft", "known_error": "In our tests on ten faces, ionisation energies were on average 0.4 eV off in HSE06 and 0.8 in r²SCAN, and up to 1.1 and 1.7 too low (MgO), and seven faces' affinities 0.3 and 0.4 eV off on average, and up to 0.9 and 1.2; the surface energy is untested."}, "notes": ["The band edges are the crystal's own, and leave out the face's states in the gap.", "The cut isn't flat, but goes round some atoms.", "The cut breaks 4.4 In–Se (2.64 Å) bonds per nm², for the two new faces together.", "The slab is bare and stoichiometric. A learned potential (PET-OMat) chose its cut and starting positions, from which r²SCAN+rVV10 relaxed it, with its middle held. A reconstruction may have been missed."], "caution": "The crystal's structure or ground state is in some doubt; see the notes after the results.", "values": {"surface_energy_J_per_m2": 0.56, "ionisation_energy_eV": 6.45, "electron_affinity_eV": 5.57, "ionisation_energy_hse06_eV": 6.65, "electron_affinity_hse06_eV": 5.48, "gap_at_face_eV": 0.68, "filled_surface_states_above_valence_top_eV": 0.21, "tensile_surface_stress_averaged_over_directions_N_per_m": 0.6, "outer_atoms_move_out_from_slab_middle_A": {"Se": 0.35}}, "measured": ["Measured on InSe (layered, R3m): electron affinity 4.45 eV (few layers)."], "structure": {"cell": {"a": 4.604, "b": 11.074, "c": 4.125}, "sites": [["In", "4g", 0.114, 0.1176, 0], ["Se", "4g", 0.016, 0.6497, 0]], "relaxed_in": "r²SCAN+rVV10", "starting_structure": "a calculated one from the Alexandria database", "slab": {"atoms": 40, "thickness_A": 23.0, "surface_cell": {"a": 4.13, "b": 11.07, "gamma": 90.0}}}, "ground_state": {"method": "r²SCAN+rVV10", "program": "dft", "energy_above_hull_meV_per_atom": 16, "magnetic_order": "none"}, "notes_on_the_results": {"notes": ["The remaining notes are on the crystal's structure and ground state.", "The crystal lies 16 meV per atom above another structure of this formula, one from the Materials Project in space group R3m.", "At its size, the gap in r²SCAN+rVV10 is typically 20 to 40% too narrow, by our tests, and can be under half the real one."]}, "run_times": {"this_property": ["The learned potential PET-OMat, first guess at the structure, which DFT may not use (8 atoms): 8 s on 4 vCPUs (AMD EPYC).", "The learned potential PET-OMat, screening and relaxations of candidate slabs, 3 runs (at most 128 atoms): from 33 s (1 face) to 4.8 min (13 faces) on 16 vCPUs (AMD EPYC), summing to 6.7 min.", "r²SCAN+rVV10 relaxation in a fixed cell, 8 runs (cell with vacuum): from 15 s (16 atoms, 16 k-points, 6 steps) to 63 s (40 atoms, 8 k-points, 7 steps) on 16 vCPUs, summing to 4.8 min.", "r²SCAN+rVV10 single point, 11 runs: from 8 s (8 atoms, 75 k-points) to 72 s (24 atoms, 25 k-points, cell with vacuum) on 4 vCPUs (Intel Xeon), summing to 6.2 min.", "r²SCAN+rVV10 single point, 5 runs (cell with vacuum): from 11 s (24 atoms, 10 k-points) to 27 s (40 atoms, 21 k-points) on 16 vCPUs (AMD EPYC), summing to 95 s.", "r²SCAN+rVV10 single point with band energies, 4 runs (cell with vacuum): from 29 s (24 atoms, 25 k-points, bands at 33 k-points) to 2.4 min (40 atoms, 21 k-points, bands at 21 k-points) on 16 vCPUs, summing to 6.2 min.", "r²SCAN+rVV10 single point with band energies, 2 runs (8 atoms, bands at 1 k-point): 9 s (36 k-points) and 11 s (72 k-points) on 4 vCPUs (Intel Xeon).", "HSE06 single point with band energies (8 atoms, 72 k-points, bands at 7 k-points): 22 s on 16 vCPUs (Intel Xeon).", "HSE06 single point, 3 runs (cell with vacuum): from 13 s (16 atoms, 9 k-points) to 85 s (24 atoms, 8 k-points) on 16 vCPUs, summing to 3.0 min.", "Together these used 6.5 vCPU-hours.", "These runs were for 4 cuts of its faces together."]}}